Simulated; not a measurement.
{"step": "MoH2(Cp)* → MoH2* + (Cp)*", "abbreviations": {"Cp": "cyclopentadienyl, C5H5"}, "face": "Mo(321)", "about": "Part of a network of reactions for the thermal atomic layer deposition of Mo on itself. The slab was cut from the crystal at rev-vdW-DF2's lattice (a = 3.149 Å), and is 8.2 Å thick, with its lowest 45% of atoms held. It has narrow (110) terraces, between close-packed steps. In rev-vdW-DF2's tests of this slab with Cl, CO and an adatom, a finer k-mesh than the energies' moved an energy of adsorption by up to 0.02 eV (0.9%), a wider cell (where the site was the same) by 0.010 eV (0.5%), and more held layers by 0.007 eV (0.4%), where the percentages are of those energies' mean size.", "method": "Plane-wave PAW DFT in our DFT code. rev-vdW-DF2 made the structures and vibrations, from starts that learned potentials proposed, and r²SCAN+rVV10, optB88-vdW and RPBE are single points on those structures. optB88-vdW is close kin to rev-vdW-DF2, so their agreement shows little, and RPBE has no dispersion, so it binds large fragments too weakly. A star marks what is adsorbed. Each fragment is alone in its cell on a clean face, where a film that grows is crowded and rough. Energies are electronic, with no zero-point energy unless they say so. The slab is Mo66, with its lowest 30 atoms held, in a cell of 1.11 nm² by 25 Å, with a dipole correction. Its k-mesh is 2×2 shifted for structures and 3×3 for energies, which are extrapolated from a Gaussian smearing of 0.2 eV. Each energy had a search for lower electronic states. rev-vdW-DF2's also tested for a magnet, and the other methods have spin only where it found one. Wavenumbers are with the slab held still, so by the reduced mass the stretch of a bond to one of its atoms is too low, by up to about half where that atom is much the lighter. Reactants and products are each at their lowest found, and apart, from runs that aren't among those timed here. Atoms count as bonded within 1.22 times the sum of their covalent radii plus 0.1 Å, and hollows of different stacking aren't told apart.", "search": "The learned potential PET-MAD began 64 scans, and refined the lowest. Another learned potential climbed from 32 copies of the lowest tops. A second search began from a low pose of MoH2(Cp)* that DFT had relaxed. DFT tried 1 of the lowest paths, and a lower one may exist. Moves between sites and conformers are taken to be faster than the step. One calculator jumped between all these structures, which is the likely cause of any warning on its trajectory's energy.", "known_errors": ["Against 15 barriers of small molecules on Ru, Rh, Ir and NiAl, derived from measurements (three are those of functionals that match molecular beams, one of them RPBE), the mean absolute error was 0.41 eV (46% of the mean size) in rev-vdW-DF2, 0.50 (55%) in r²SCAN+rVV10, 0.35 (39%) in optB88-vdW and 0.16 (18%) in RPBE. On average rev-vdW-DF2 put the 7 from the gas 0.56 eV (77%) too low, the 5 splittings on the surface 0.29 eV (31%) too low and the 3 recombinations 0.28 eV (22%) too high. In rev-vdW-DF2, 29 differences between them of over 0.2 eV (0.87 on average) were 58% off, and 86% had the right sign. So rev-vdW-DF2 missed our pass mark (0.2 eV and 25%, with differences under 50% off and 85% right in sign). RPBE met it. Trends between faces are barely tested. No measured case had a halogen, a precursor or a large ligand, or was on Mo or a silicide.", "In all 26 whole reactions that were checked against tabulated enthalpies (of metal halides, carbonyls and RuO₄), all four methods put the way from the gaseous precursor to the film too far uphill, by a mean 1.6 to 1.9 eV a molecule (47% to 57% of the mean size). Their spread doesn't show this error, and how it's shared among the steps is unknown.", "A random 162 steps were searched again on PET-MAD alone, about three times as hard and from another seed. In rev-vdW-DF2 its top was over 0.1 eV lower (about 14% of a typical barrier) in 24, and that much higher in 11. Only 10 of the lower ones were converged saddles that lead to the products, and those were at most 0.5 eV lower.", "As a test of the program alone, VASP made r²SCAN+rVV10 single points on the same structures for 1099 steps of smaller fragments without spin. Its barriers differed from our DFT code's by a mean 0.004 eV (0.6% of their mean size), and by at most 0.03."], "outcome": "The top is a saddle that was converged on DFT's forces, with a negative curvature along its mode. DFT relaxations from its two sides gave the structures before and after it. Those could stop at 0.05 eV/Å, so either may be a shelf and no true minimum. It's the highest point of a path of several stages, not all of which DFT followed.", "top_above_the_reactants_eV": {"rev-vdW-DF2": 1.35, "r²SCAN+rVV10": 1.48, "optB88-vdW": 1.17, "RPBE": 1.2, "range": "0.31 eV, 24% of their mean size (0.31 eV without RPBE)"}, "reaction_energy_eV": {"rev-vdW-DF2": -0.15, "r²SCAN+rVV10": -0.17, "optB88-vdW": -0.35, "RPBE": -0.7, "range": "0.55 eV, 161% of their mean size (0.20 eV without RPBE)", "signs": "agree"}, "rates": {"about": "By transition-state theory, at kT/h over the highest in free energy of the top and the two sides, with no tunnelling, diffusion or count of equivalent paths. Where two fragments meet, a constant is per site, and is to be multiplied by both coverages. The adsorbate's atoms vibrate harmonically on a rigid slab, with imaginary modes and those under 50 cm⁻¹ raised to that, which understates the entropy of what is loosely bound.", "°C": [200, 300, 400], "forward": {"rev-vdW-DF2_zero_point_change_to_the_top_eV": -0.01, "rev-vdW-DF2_prefactor_over_the_top_at_300_°C_per_s": "1.2e+14", "log10_rate_constant_per_s": {"rev-vdW-DF2": [-0.3, 2.3, 4.1], "r²SCAN+rVV10": [-1.7, 1.2, 3.1], "optB88-vdW": [1.6, 3.8, 5.4], "RPBE": [1.3, 3.6, 5.3], "range": [3.3, 2.6, 2.3], "range_without_RPBE": [3.3, 2.6, 2.3]}}, "backward": {"rev-vdW-DF2_zero_point_change_to_the_top_eV": -0.12, "rev-vdW-DF2_prefactor_over_the_top_at_300_°C_per_s": "8.1e+12", "log10_rate_constant_per_s": {"rev-vdW-DF2": [-2.0, 0.7, 2.6], "r²SCAN+rVV10": [-3.5, -0.6, 1.5], "optB88-vdW": [-2.2, 0.5, 2.4], "RPBE": [-6.1, -2.7, -0.3], "range": [4.1, 3.4, 2.9], "range_without_RPBE": [1.5, 1.3, 1.1]}}}, "in_rev-vdW-DF2": {"apart": {"MoH2(Cp)*": "Mo to 6 Mo; C to 1 Mo (×2); C to 3 Mo (×2); H to 1 Mo (×3); H to 2 Mo", "MoH2*": "Mo to 6 Mo; H to 2 Mo (×2)", "(Cp)*": "C to 1 Mo (×4); C to 2 Mo"}, "along_the_path": {"before": {"eV_against_the_top_on_the_structures_mesh": -1.12, "parting_Mo1–C10_Å": 2.58, "bonded": "Mo to 6 Mo; C to 2 Mo (×4); C to 1 Mo; H to 1 Mo; H to 2 Mo"}, "top": {"eV_against_the_top_on_the_structures_mesh": 0.0, "parting_Mo1–C10_Å": 3.24, "bonded": "Mo to 6 Mo; C to 2 Mo (×3); C to 1 Mo (×2); H to 1 Mo; H to 2 Mo"}, "after": {"eV_against_the_top_on_the_structures_mesh": -0.27, "parting_Mo1–C10_Å": 3.87, "bonded": "Mo to 6 Mo; C to 1 Mo (×4); C to 2 Mo; H to 1 Mo; H to 2 Mo"}}, "at_the_top": {"bonds_to_the_slab_Å": {"Mo1–Mo(s)": [2.41, 2.62, 2.67, 2.96, 2.97, 3.04], "C2–Mo(s)": [2.54, 2.68], "C4–Mo(s)": [2.37, 2.46], "C6–Mo(s)": [2.3], "C8–Mo(s)": [2.43], "C10–Mo(s)": [2.64, 2.67], "H12–Mo(s)": [1.89], "H13–Mo(s)": [1.99, 2.02]}, "own_bonds_Å": {"C2–C4": 1.47, "C4–C6": 1.45, "C6–C8": 1.42, "C2–C10": 1.43, "C8–C10": 1.44, "Mo1–H12": 1.9, "Mo1–H13": 2.01}, "bader_charge_e": -1.4, "bader_charges_e": {"Mo1": 0.24, "C2": -0.21, "C4": -0.26, "C6": -0.16, "C8": -0.12, "C10": -0.15}, "work_function_eV": {"clean": 4.45, "with_it": 3.95}, "d_band_centre_of_the_bonded_atoms_when_clean_eV": -0.19, "largest_move_of_a_slab_atom_Å": 0.28, "wavenumbers_cm-1": "115i 69 91 108 120 166 200 211 262 318 454 528 599 635 731 742 757 764 842 847 897 922 924 958 989 1032 1069 1123 1158 1255 1265 1293 1321 1345 2862 2932 2949 3048 3090", "structure_Å": "Mo1 0.00 0.00 0.73; C2 -0.44 4.05 1.72; H3 0.56 4.07 2.19; C4 -1.37 5.18 1.69; H5 -1.12 6.17 2.14; C6 -2.72 4.66 1.68; H7 -3.62 5.23 1.91; C8 -2.62 3.25 1.56; H9 -3.45 2.54 1.68; C10 -1.24 2.87 1.60; H11 -0.91 1.86 1.91; H12 1.66 0.80 1.19; H13 -1.49 -1.15 1.42; Mo(s) 1.17 -1.69 -1.42; Mo(s) -0.88 0.21 -1.51; Mo(s) 0.11 2.61 -0.66; Mo(s) 2.12 0.71 -0.64; Mo(s) -2.89 -0.66 0.06; Mo(s) -0.83 -2.45 0.05; Mo(s) -1.94 4.40 -0.47; Mo(s) 1.18 4.96 -0.03; Mo(s) -0.91 6.92 0.01"}}, "run_times": ["a search for a fragment's poses with the learned potential PET-MAD (79 atoms): 582 s on 16 vCPUs (AMD EPYC).", "a search for a step's saddles with the learned potential PET-MAD, 2 runs (79 atoms): 2,034 to 5,118 s each on 16 vCPUs (Intel Xeon).", "rev-vdW-DF2 search for a saddle and its ends in our DFT code, with the learned potential PET-MAD choosing the steps, 2 runs (79 atoms): 1,336 to 7,998 s each on 16 vCPUs (Intel Xeon).", "rev-vdW-DF2 relaxation of a slab in our DFT code (66 atoms): 29 s on 16 vCPUs (AMD EPYC).", "rev-vdW-DF2 single point on a slab in our DFT code, with a search for lower electronic states, 3 runs (66 to 79 atoms): 16 to 489 s each on 16 vCPUs (AMD EPYC, Intel Xeon).", "r²SCAN+rVV10 single point on a slab in our DFT code, with a search for lower electronic states, 2 runs (66 to 79 atoms): 117 to 322 s each on 16 vCPUs (AMD EPYC, Intel Xeon).", "optB88-vdW single point on a slab in our DFT code, with a search for lower electronic states, 2 runs (66 to 79 atoms): 36 to 93 s each on 16 vCPUs (AMD EPYC, Intel Xeon).", "RPBE single point on a slab in our DFT code, with a search for lower electronic states, 2 runs (66 to 79 atoms): 34 to 50 s each on 16 vCPUs (AMD EPYC).", "searches for saddles and their ends with a learned potential, and not DFT (79 atoms): 18 s on one shared H100.", "rev-vdW-DF2 force constants of an adsorbate by finite differences in our DFT code, 3 runs (79 atoms): 428 to 1,093 s each on 16 vCPUs (AMD EPYC, Intel Xeon)."]}